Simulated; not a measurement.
{"formula": "Ba2Zn3Bi4", "space_group": "Cmce", "property": "relaxed structure and formation energy", "method": {"name": "r²SCAN+rVV10", "program": "dft"}, "notes": ["A learned potential took the relaxation's first steps, and DFT finished it. No distortion of lower symmetry was looked for, except any that an order of spins or orbitals brings, so the crystal may be unstable against one.", "The hull is built from a list of measured and predicted phases of these elements, in the same method. Most of those were relaxed by a learned potential and then loosely by DFT, which in a few left the potential's cell as it was.", "Without spin–orbit coupling, which lowers free atoms of Tl, Pb, Bi and Po, the cohesive energy is too high.", "The states at the Fermi level are averaged over about 0.1 eV.", "A label such as Zn1 counts that element's sites, in the structure's order.", "The formation energy is relative to bcc Ba, hcp Zn and rhombohedral Bi.", "Our list of phases has no other structure of this formula, so none was compared."], "values": {"formation_energy_eV_per_atom": -0.507, "energy_above_hull_meV_per_atom": 53, "cohesive_energy_eV_per_atom": 2.69, "band_gap_eV": 0.0, "states_at_fermi_level_per_eV_per_atom": 0.3, "unenhanced_sommerfeld_coefficient_mJ_per_K2_per_mol_of_atoms": 0.71, "density_g_per_cm3": 8.39, "volume_Å3_per_atom": 28.75, "magnetic_order": "none", "formation_energy_with_spin_orbit_eV_per_atom": -0.504, "band_gap_with_spin_orbit_eV": 0.0, "states_at_fermi_level_with_spin_orbit_per_eV_per_atom": 0.29, "dimensions_of_bonding": 3, "is_polar": false, "nearest_neighbours_Å": {"Zn–Bi": 2.79, "Ba–Bi": 3.5}, "neighbours": {"Ba": "8 Bi at 3.50 to 3.67 Å, 6 Zn (2 at 3.57, 2 at 3.88 and 2 at 3.99 Å) and 1 Ba at 4.13 Å", "Zn1": "6 Bi (4 at 2.98 and 2 at 3.24 Å) and 4 Ba at 3.99 Å", "Zn2": "5 Bi (1 at 2.79, 2 at 2.85 and 2 at 3.30 Å), 2 Zn at 3.41 Å and 4 Ba (2 at 3.57 and 2 at 3.88 Å)", "Bi1": "3 Zn (1 at 2.79 and 2 at 2.98 Å), 2 Bi at 3.41 Å and 4 Ba (2 at 3.58 and 2 at 3.67 Å)", "Bi2": "5 Zn (2 at 2.85, 1 at 3.24 and 2 at 3.30 Å, the nearest two 74° apart) and 4 Ba (1 at 3.50, 1 at 3.51 and 2 at 3.65 Å)"}, "lowest_mixture_of_other_formulas": [{"formula": "BaBi2", "space_group": "P2_1/m", "share_of_atoms": 0.59, "formation_energy_eV_per_atom": -0.817, "structure_is_by_analogy": true}, {"formula": "BaZn13", "space_group": "Fm-3c", "share_of_atoms": 0.359, "formation_energy_eV_per_atom": -0.219, "structure_is_from": "the Materials Project"}, {"formula": "Bi", "share_of_atoms": 0.051}], "energy_above_that_mixture_meV_per_atom": 53}, "structure": {"cell": {"a": 6.828, "b": 16.814, "c": 9.014}, "sites": [["Ba", "8f", 0, 0.115, 0.4191], ["Zn", "4a", 0, 0, 0], ["Zn", "8e", 0.25, 0.2783, 0.25], ["Bi", "8e", 0.25, 0.4443, 0.25], ["Bi", "8f", 0, 0.1901, 0.0576]], "relaxed_in": "r²SCAN+rVV10", "before_relaxation": {"source": "a guess, made by putting other elements into another crystal's structure, and relaxing or resizing it with learned potentials", "space_group": "Cmce", "cell": {"a": 6.821, "b": 16.983, "c": 9.129}, "sites": [["Ba", "8f", 0, 0.1169, 0.4222], ["Zn", "4a", 0, 0, 0], ["Zn", "8e", 0.25, 0.2806, 0.25], ["Bi", "8e", 0.25, 0.4459, 0.25], ["Bi", "8f", 0, 0.192, 0.0664]]}}, "notes_on_the_results": {"notes": ["The values with spin–orbit coupling rest on a further run, with no atom moved. All the others leave it out. The coupling's change in the states at the Fermi level is only rough, above all near a band's edge, since its tetrahedra aren't corrected for the bands' curvature.", "The relaxed crystal is itself among the listed phases, one built by analogy with a form of Ba₂Cd₃Bi₄.", "No lower state came from starting with parallel spins.", "Its electrons could fill whole bands, but these overlap the next by at least 0.88 eV."], "on_the_method": {"known_error": "On compounds with a large volume per atom in our tests, it missed measured formation enthalpies by 0.06 eV per atom and volumes by 1.7% on average. Its competing phases and elements may have used any of our builds. Put on one zero, their energies agreed within 0.13 meV per atom in nine of ten, but about one magnetic run in fifty ended in another state."}}, "run_times": {"relaxation_and_ground_state": ["The learned potential PET-MAD, first guess at the structure, which DFT may not use (18 atoms): 8 s on 4 vCPUs (Intel Xeon).", "r²SCAN+rVV10 single point, 2 runs (18 atoms): 39 s (60 k-points, light settings) and 46 s (24 k-points, spin-polarised) on 4 vCPUs (Intel Xeon).", "r²SCAN+rVV10 single point, 3 runs (18 atoms): from 8 s (60 k-points, spin-polarised, light settings) to 39 s (162 k-points) on 16 vCPUs, summing to 65 s.", "r²SCAN+rVV10 relaxation, 2 runs (18 atoms): 12 s (80 k-points, 5 steps) and 20 s (162 k-points, 4 steps) on 16 vCPUs (AMD EPYC).", "r²SCAN+rVV10 single point with band energies (18 atoms, 96 k-points, bands at 83 k-points): 37 s on 16 vCPUs (Intel Xeon).", "r²SCAN+rVV10 single point with density of states (18 atoms, 48 k-points, 384-point k-mesh for the density of states): 33 s on 16 vCPUs (Intel Xeon).", "r²SCAN+rVV10+SOC single point with density of states (18 atoms, 48 k-points, 384-point k-mesh for the density of states): 98 s on 16 vCPUs (Intel Xeon).", "Together these used 77 vCPU-minutes."]}}